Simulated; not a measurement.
{"pair": "Xe–Pb", "atomic_numbers": [54, 82], "series": ["Short-range repulsion between Xe and another atom", "Short-range repulsion between Pb and another atom"], "about": "The energy of two neutral atoms as they're pushed together, over that of the separate atoms in the same method. It sets how an ion scatters and slows in plasma etching, sputtering and implantation. Each value is that of the lowest electronic state found with the nuclei at rest. A real collision can be too fast to stay in that state, and can eject electrons, and in a solid the neighbours change the last few eV.", "method": "All-electron calculations in PySCF, spin-unrestricted, with scalar relativity (spin-free X2C), Gaussian nuclei, density fitting and no spin–orbit coupling. The basis is Dyall's uncontracted all-electron triple-zeta one, to which we added even-tempered diffuse functions, and d and f functions in its gaps. It has no counterpoise correction. Of the functionals, r²SCAN is the main one, and only ωB97M-V has a term for dispersion.", "search": "At each distance r²SCAN searched the spins and the numbers of filled σ, π, δ and φ orbitals, in the like double-zeta basis, with real orbitals and the symmetry C2v. It moved one electron at a time, tried the neighbouring distances' configurations and orbitals, and tried opposite spins on the two atoms. The other methods ranked up to twelve of its configurations within 2 eV of its lowest, in that basis. Its own lowest few and each of theirs were then run in the triple-zeta basis, where each method gives its lowest. They all start from r²SCAN's orbitals, so they can miss a state that it puts higher or lacks, as where Hartree–Fock would part the two spins further, or slide into another of the same symmetry. No solution's stability was tested, so one may be a saddle point, and too high. For each free atom, up to eight within 2 eV were run in every method. A d-block atom was also run from every high-spin filling of its s and d orbitals, and of their hybrids. Under about 100 eV, Hartree–Fock then made a like search of its own for the pair, and gives the lower of its two results. MP2 and CCSD(T) weren't run on that search's states.", "correlated_methods": "CCSD(T) is unrestricted MP2 in the triple-zeta basis, plus the difference between CCSD(T) and MP2 in the double-zeta one, without its highest empty orbitals. For the pair it's the lowest over the configurations that are lowest in r²SCAN, ωB97M-V or MP2. A run with an amplitude over 0.6 has broken down, and isn't counted, for the pair or for an atom. CCSD(T) also needs the same Hartree–Fock determinant in both bases. So under 100 eV it isn't given where a jump in the difference between their MP2 correlation energies suggests otherwise, as at about 0.2% of points. MP2 and CCSD(T) correlate the outer 22 of the 136 electrons, and are given only at distances where a gap still lies between those and the rest. In MP2 tests of four heavy pairs that freeze shallow shells, that raised the repulsion by up to 4% at 20 to 110 eV, and by up to 16% at a few eV.", "formulas": "ZBL, Kr–C and Molière aren't calculations of this pair. They're the general screened Coulomb formulas that simulators of sputtering and implantation use, with the last two on Firsov's screening length, as in SDTrimSP's manual (Mutzke et al., report IPP 2019-02).", "numerical_checks": "A sample of 89 pairs was searched again, about twice as widely. Atoms with open d shells are the hardest to search, and there is one such atom in 39 of those pairs, and two in 14. Of the sample's 1845 distances, the second search was over 0.05 eV lower at 5 (at worst by 0.08 eV, for Mg–La at 2.2 Å, or 4% of its energy of 2.11 eV), and the first at 4 (at worst by 0.12 eV, for Br–Zr at 2 Å, or 7.1% of its energy of -1.67 eV). At 24 test geometries of 12 pairs, a much finer grid, exact integrals on the same density, and dropping fewer nearly dependent functions each moved r²SCAN's repulsion by at most 0.004 eV, and at most 0.7%.", "lab_check": "This sort of pair hasn't been checked against measurements, which we have only for pairs of noble gases. Pairs of noble gases missed our check against 26 curves of 14 pairs, which were fitted to the scattering of fast beams between 1954 and 1974, and mostly come from one review (Leonas, Sov. Phys. Usp. 15, 266 (1973)). At the middles of those curves, from 0.4 to 78 eV, r²SCAN's closest approach is off by a mean 5.4% (the mark was 5%, the signed mean is +3.7% and the worst 13%), CCSD(T)'s by 5.4% and the ZBL formula's by 9.7%. In its changes between pairs, of a mean 0.61 Å, r²SCAN is off by 21% (the mark was a third), with the right sign in 219 of the 222 over 0.1 Å.", "doubts": ["All the methods lack spin–orbit coupling, which is strong in Pb. In rough tests of six pairs with W, Pt, Pb or Bi (smeared r²SCAN without spin, in the double-zeta basis), it raised the repulsion by 8 to 48% at 2 to 5 eV, and moved it by up to 5% near 35 eV, and by at most 0.6% over 200 eV. So the last few eV are probably too low, and the free atom's spin needn't be the real one's."], "free_atoms_in_r²SCAN": {"Xe": {"spin": 0, "highest_filled_level_eV": -8.59}, "Pb": {"spin": 2, "highest_filled_level_eV": -4.2}}, "energies_eV": [{"distance_Å": 0.4, "r²SCAN": 9333.5, "LDA": 9308.8, "PBE0": 9327.9, "ωB97M-V": 9333.3, "Hartree–Fock": 9349.3, "ZBL": 10317.5, "Kr–C": 8834.9, "Molière": 10793.7}, {"distance_Å": 0.45, "r²SCAN": 6570.2, "LDA": 6549.3, "PBE0": 6566.3, "ωB97M-V": 6570.9, "Hartree–Fock": 6586.5, "MP2": 6580.1, "CCSD(T)": 6581.6, "ZBL": 7250.3, "Kr–C": 6120.7, "Molière": 7763.5}, {"distance_Å": 0.5, "r²SCAN": 4787.3, "LDA": 4769.0, "PBE0": 4784.5, "ωB97M-V": 4788.7, "Hartree–Fock": 4805.0, "MP2": 4798.4, "CCSD(T)": 4800.2, "ZBL": 5212.4, "Kr–C": 4337.7, "Molière": 5666.9}, {"distance_Å": 0.6, "r²SCAN": 2690.5, "LDA": 2674.6, "PBE0": 2689.4, "ωB97M-V": 2693.4, "Hartree–Fock": 2714.7, "MP2": 2701.1, "CCSD(T)": 2705.5, "ZBL": 2840.2, "Kr–C": 2298.0, "Molière": 3116.3}, {"distance_Å": 0.7, "r²SCAN": 1574.2, "LDA": 1561.7, "PBE0": 1573.6, "ωB97M-V": 1576.7, "Hartree–Fock": 1593.4, "MP2": 1582.8, "CCSD(T)": 1585.8, "ZBL": 1631.8, "Kr–C": 1283.6, "Molière": 1765.5}, {"distance_Å": 0.8, "r²SCAN": 969.9, "LDA": 959.3, "PBE0": 969.2, "ωB97M-V": 972.0, "Hartree–Fock": 985.4, "MP2": 977.1, "CCSD(T)": 979.1, "ZBL": 975.5, "Kr–C": 744.1, "Molière": 1021.6}, {"distance_Å": 0.9, "r²SCAN": 614.4, "LDA": 605.8, "PBE0": 613.4, "ωB97M-V": 615.4, "Hartree–Fock": 626.5, "MP2": 619.4, "CCSD(T)": 621.0, "ZBL": 602.1, "Kr–C": 443.0, "Molière": 600.5}, {"distance_Å": 1.0, "r²SCAN": 392.9, "LDA": 386.4, "PBE0": 392.2, "ωB97M-V": 393.9, "Hartree–Fock": 401.8, "MP2": 396.8, "CCSD(T)": 397.8, "ZBL": 381.9, "Kr–C": 268.8, "Molière": 357.5}, {"distance_Å": 1.1, "r²SCAN": 255.7, "LDA": 250.8, "PBE0": 255.1, "ωB97M-V": 256.3, "Hartree–Fock": 261.9, "MP2": 258.4, "CCSD(T)": 259.1, "ZBL": 248.1, "Kr–C": 165.5, "Molière": 214.9}, {"distance_Å": 1.2, "r²SCAN": 170.1, "LDA": 166.2, "PBE0": 169.6, "ωB97M-V": 170.5, "Hartree–Fock": 174.6, "MP2": 171.8, "CCSD(T)": 172.3, "ZBL": 164.6, "Kr–C": 103.0, "Molière": 130.3}, {"distance_Å": 1.3, "r²SCAN": 115.6, "LDA": 112.4, "PBE0": 115.2, "ωB97M-V": 115.9, "Hartree–Fock": 119.2, "MP2": 116.6, "CCSD(T)": 117.1, "ZBL": 111.4, "Kr–C": 64.65, "Molière": 79.56}, {"distance_Å": 1.4, "r²SCAN": 79.91, "LDA": 77.3, "PBE0": 79.65, "ωB97M-V": 80.19, "Hartree–Fock": 82.93, "MP2": 80.61, "CCSD(T)": 81.09, "ZBL": 76.73, "Kr–C": 40.86, "Molière": 48.86}, {"distance_Å": 1.5, "r²SCAN": 55.99, "LDA": 53.77, "PBE0": 55.79, "ωB97M-V": 56.23, "Hartree–Fock": 58.61, "MP2": 56.46, "CCSD(T)": 56.92, "ZBL": 53.69, "Kr–C": 25.98, "Molière": 30.16}, {"distance_Å": 1.6, "r²SCAN": 39.56, "LDA": 37.65, "PBE0": 39.41, "ωB97M-V": 39.77, "Hartree–Fock": 41.88, "MP2": 39.89, "CCSD(T)": 40.32, "ZBL": 38.1, "Kr–C": 16.59, "Molière": 18.7}, {"distance_Å": 1.8, "r²SCAN": 19.95, "LDA": 18.52, "PBE0": 19.88, "ωB97M-V": 20.13, "Hartree–Fock": 21.81, "MP2": 20.16, "CCSD(T)": 20.51, "ZBL": 19.88, "Kr–C": 6.851, "Molière": 7.272}, {"distance_Å": 2.0, "r²SCAN": 10.01, "LDA": 8.926, "PBE0": 9.988, "ωB97M-V": 10.17, "Hartree–Fock": 11.51, "MP2": 10.18, "CCSD(T)": 10.45, "ZBL": 10.78, "Kr–C": 2.865, "Molière": 2.863}, {"distance_Å": 2.2, "r²SCAN": 4.897, "LDA": 4.068, "PBE0": 4.908, "ωB97M-V": 5.04, "Hartree–Fock": 6.105, "MP2": 5.034, "CCSD(T)": 5.24, "ZBL": 6.01, "Kr–C": 1.211, "Molière": 1.139}, {"distance_Å": 2.4, "r²SCAN": 2.267, "LDA": 1.627, "PBE0": 2.299, "ωB97M-V": 2.394, "Hartree–Fock": 3.238, "MP2": 2.378, "CCSD(T)": 2.538, "ZBL": 3.421, "Kr–C": 0.516, "Molière": 0.457}, {"distance_Å": 2.6, "r²SCAN": 0.937, "LDA": 0.442, "PBE0": 0.981, "ωB97M-V": 1.045, "Hartree–Fock": 1.708, "MP2": 1.024, "CCSD(T)": 1.147, "ZBL": 1.978, "Kr–C": 0.221, "Molière": 0.184}, {"distance_Å": 2.8, "r²SCAN": 0.292, "LDA": -0.09, "PBE0": 0.341, "ωB97M-V": 0.377, "Hartree–Fock": 0.89, "MP2": 0.355, "CCSD(T)": 0.45, "ZBL": 1.156, "Kr–C": 0.096, "Molière": 0.075}, {"distance_Å": 3.0, "r²SCAN": 0.002, "LDA": -0.29, "PBE0": 0.052, "ωB97M-V": 0.065, "Hartree–Fock": 0.457, "MP2": 0.045, "CCSD(T)": 0.117, "ZBL": 0.682, "Kr–C": 0.041, "Molière": 0.031}, {"distance_Å": 3.25, "r²SCAN": -0.122, "LDA": -0.325, "PBE0": -0.074, "ωB97M-V": -0.082, "Hartree–Fock": 0.192, "MP2": -0.098, "CCSD(T)": -0.048, "ZBL": 0.356, "Kr–C": 0.015, "Molière": 0.01}], "closest_approach": {"about": "The turning point of a head-on collision with that energy in the centre-of-mass frame, by interpolating each method's energies.", "values": [{"energy_eV": 1, "distance_Å": {"r²SCAN": 2.587, "LDA": 2.487, "PBE0": 2.596, "ωB97M-V": 2.61, "Hartree–Fock": 2.765, "MP2": 2.605, "CCSD(T)": 2.632, "ZBL": 2.855, "Kr–C": 2.245, "Molière": 2.228}, "formulas'_errors_in_%_of_r²SCAN's_distance": {"ZBL": 10.4, "Kr–C": -13.2, "Molière": -13.9}, "of_the_methods_but_Hartree–Fock": {"spread_in_%_of_r²SCAN's_distance": 5.6, "against_ZBL": "all stop the atoms closer together"}}, {"energy_eV": 3, "distance_Å": {"r²SCAN": 2.33, "LDA": 2.271, "PBE0": 2.332, "ωB97M-V": 2.341, "Hartree–Fock": 2.424, "MP2": 2.34, "CCSD(T)": 2.355, "ZBL": 2.447, "Kr–C": 1.989, "Molière": 1.99}, "formulas'_errors_in_%_of_r²SCAN's_distance": {"ZBL": 5.1, "Kr–C": -14.6, "Molière": -14.6}, "of_the_methods_but_Hartree–Fock": {"spread_in_%_of_r²SCAN's_distance": 3.6, "against_ZBL": "all stop the atoms closer together"}}, {"energy_eV": 10, "distance_Å": {"r²SCAN": 2.0, "LDA": 1.97, "PBE0": 2.0, "ωB97M-V": 2.005, "Hartree–Fock": 2.044, "MP2": 2.005, "CCSD(T)": 2.013, "ZBL": 2.025, "Kr–C": 1.714, "Molière": 1.732}, "formulas'_errors_in_%_of_r²SCAN's_distance": {"ZBL": 1.2, "Kr–C": -14.3, "Molière": -13.4}, "of_the_methods_but_Hartree–Fock": {"spread_in_%_of_r²SCAN's_distance": 2.2, "against_ZBL": "all stop the atoms closer together"}}, {"energy_eV": 30, "distance_Å": {"r²SCAN": 1.68, "LDA": 1.664, "PBE0": 1.679, "ωB97M-V": 1.682, "Hartree–Fock": 1.701, "MP2": 1.683, "CCSD(T)": 1.687, "ZBL": 1.672, "Kr–C": 1.468, "Molière": 1.501}, "formulas'_errors_in_%_of_r²SCAN's_distance": {"ZBL": -0.5, "Kr–C": -12.6, "Molière": -10.7}, "of_the_methods_but_Hartree–Fock": {"spread_in_%_of_r²SCAN's_distance": 1.4, "against_ZBL": "they disagree on the sign"}}, {"energy_eV": 100, "distance_Å": {"r²SCAN": 1.339, "LDA": 1.331, "PBE0": 1.338, "ωB97M-V": 1.34, "Hartree–Fock": 1.348, "MP2": 1.341, "CCSD(T)": 1.342, "ZBL": 1.329, "Kr–C": 1.206, "Molière": 1.253}, "formulas'_errors_in_%_of_r²SCAN's_distance": {"ZBL": -0.8, "Kr–C": -9.9, "Molière": -6.4}, "of_the_methods_but_Hartree–Fock": {"spread_in_%_of_r²SCAN's_distance": 0.9, "against_ZBL": "all stop the atoms farther apart"}}, {"energy_eV": 300, "distance_Å": {"r²SCAN": 1.062, "LDA": 1.058, "PBE0": 1.062, "ωB97M-V": 1.063, "Hartree–Fock": 1.068, "MP2": 1.065, "CCSD(T)": 1.065, "ZBL": 1.055, "Kr–C": 0.978, "Molière": 1.034}, "formulas'_errors_in_%_of_r²SCAN's_distance": {"ZBL": -0.7, "Kr–C": -8.0, "Molière": -2.6}, "of_the_methods_but_Hartree–Fock": {"spread_in_%_of_r²SCAN's_distance": 0.7, "against_ZBL": "all stop the atoms farther apart"}}, {"energy_eV": 1000, "distance_Å": {"r²SCAN": 0.793, "LDA": 0.791, "PBE0": 0.793, "ωB97M-V": 0.794, "Hartree–Fock": 0.797, "MP2": 0.795, "CCSD(T)": 0.795, "ZBL": 0.795, "Kr–C": 0.745, "Molière": 0.804}, "formulas'_errors_in_%_of_r²SCAN's_distance": {"ZBL": 0.2, "Kr–C": -6.1, "Molière": 1.3}, "of_the_methods_but_Hartree–Fock": {"spread_in_%_of_r²SCAN's_distance": 0.5, "against_ZBL": "they disagree on the sign"}}, {"energy_eV": 3000, "distance_Å": {"r²SCAN": 0.58, "LDA": 0.579, "PBE0": 0.58, "ωB97M-V": 0.581, "Hartree–Fock": 0.582, "MP2": 0.581, "CCSD(T)": 0.581, "ZBL": 0.591, "Kr–C": 0.557, "Molière": 0.607}, "formulas'_errors_in_%_of_r²SCAN's_distance": {"ZBL": 1.8, "Kr–C": -4.1, "Molière": 4.5}, "of_the_methods_but_Hartree–Fock": {"spread_in_%_of_r²SCAN's_distance": 0.3, "against_ZBL": "all stop the atoms closer together"}}]}, "momentum_transfer_cross_section": {"about": "The classical scattering integral of 1 − cos θ over the impact area, at that energy in the centre-of-mass frame, by our own quadrature. A calculated curve counts only where it's positive, so the pair's attraction is left out. The nuclear stopping is the energy that the moving atom loses to one at rest, integrated over the impact area, and so is that area times half its loss in a head-on collision. It's for the elements' mean masses, and leaves out electronic stopping.", "values": [{"energy_eV": 100, "area_Å²": {"r²SCAN": 6.48, "LDA": 6.4, "PBE0": 6.47, "ωB97M-V": 6.49, "Hartree–Fock": 6.57, "MP2": 6.5, "CCSD(T)": 6.52, "ZBL": 6.34, "Kr–C": 5.13, "Molière": 5.48}, "formulas'_errors_in_%_of_r²SCAN's_area": {"ZBL": -2.1, "Kr–C": -20.8, "Molière": -15.5}, "nuclear_stopping": {"Xe on Pb": {"energy_in_the_laboratory_eV": 163, "eV_Å²": {"r²SCAN": 503.0, "ZBL": 492.0}}, "Pb on Xe": {"energy_in_the_laboratory_eV": 258, "eV_Å²": {"r²SCAN": 794.0, "ZBL": 777.0}}}}, {"energy_eV": 300, "area_Å²": {"r²SCAN": 4.13, "LDA": 4.1, "PBE0": 4.13, "ωB97M-V": 4.14, "Hartree–Fock": 4.17, "MP2": 4.15, "CCSD(T)": 4.15, "ZBL": 4.07, "Kr–C": 3.45, "Molière": 3.81}, "formulas'_errors_in_%_of_r²SCAN's_area": {"ZBL": -1.6, "Kr–C": -16.4, "Molière": -7.8}, "nuclear_stopping": {"Xe on Pb": {"energy_in_the_laboratory_eV": 490, "eV_Å²": {"r²SCAN": 962.0, "ZBL": 946.0}}, "Pb on Xe": {"energy_in_the_laboratory_eV": 773, "eV_Å²": {"r²SCAN": 1520.0, "ZBL": 1490.0}}}}, {"energy_eV": 1000, "area_Å²": {"r²SCAN": 2.39, "LDA": 2.37, "PBE0": 2.39, "ωB97M-V": 2.39, "Hartree–Fock": 2.41, "MP2": 2.4, "CCSD(T)": 2.4, "ZBL": 2.37, "Kr–C": 2.07, "Molière": 2.38}, "formulas'_errors_in_%_of_r²SCAN's_area": {"ZBL": -0.8, "Kr–C": -13.2, "Molière": -0.3}, "nuclear_stopping": {"Xe on Pb": {"energy_in_the_laboratory_eV": 1634, "eV_Å²": {"r²SCAN": 1850.0, "ZBL": 1840.0}}, "Pb on Xe": {"energy_in_the_laboratory_eV": 2578, "eV_Å²": {"r²SCAN": 2920.0, "ZBL": 2900.0}}}}, {"energy_eV": 3000, "area_Å²": {"r²SCAN": 1.32, "LDA": 1.32, "PBE0": 1.32, "ωB97M-V": 1.32, "Hartree–Fock": 1.33, "MP2": 1.33, "CCSD(T)": 1.33, "ZBL": 1.35, "Kr–C": 1.2, "Molière": 1.42}, "formulas'_errors_in_%_of_r²SCAN's_area": {"ZBL": 2.1, "Kr–C": -9.5, "Molière": 7.0}, "nuclear_stopping": {"Xe on Pb": {"energy_in_the_laboratory_eV": 4901, "eV_Å²": {"r²SCAN": 3080.0, "ZBL": 3140.0}}, "Pb on Xe": {"energy_in_the_laboratory_eV": 7734, "eV_Å²": {"r²SCAN": 4860.0, "ZBL": 4960.0}}}}]}, "electronic_states": {"about": "In r²SCAN. The screening is the energy as a share of the bare nuclei's repulsion. The spin is the excess of electrons with one spin over those with the other, or 2S. Where S² is well over S(S + 1), the determinant mixes several spin states, and its spin needn't be the true ground state's. Other methods' spins are given where their lowest configuration's differs. A dipole is positive if the second atom's end is. The next configuration's energy is over the lowest's, and is given only where one that was run lies within 1 eV. It has to differ in its numbers of σ, π, δ or φ electrons, or of doubly filled orbitals.", "values": [{"distance_Å": 0.4, "screening": 0.0586, "electrons": "46 σ, 54 π, 28 δ, 8 φ", "spin": 2, "S²": 2.01, "highest_filled_level_eV": -4.89, "dipole_D": -1.34, "next_configuration_eV": 0.86, "starts_tried": 11}, {"distance_Å": 0.45, "screening": 0.0464, "electrons": "46 σ, 54 π, 28 δ, 8 φ", "spin": 2, "S²": 2.01, "highest_filled_level_eV": -4.96, "dipole_D": -1.63, "starts_tried": 14}, {"distance_Å": 0.5, "screening": 0.0375, "electrons": "46 σ, 54 π, 28 δ, 8 φ", "spin": 2, "S²": 2.01, "highest_filled_level_eV": -4.77, "dipole_D": -1.36, "starts_tried": 16}, {"distance_Å": 0.6, "screening": 0.0253, "electrons": "46 σ, 56 π, 26 δ, 8 φ", "spin": 0, "S²": 1.01, "highest_filled_level_eV": -5.12, "dipole_D": -1.63, "spin_in_other_methods": {"LDA": 2, "PBE0": 2, "ωB97M-V": 2, "Hartree–Fock": 2, "MP2": 2, "CCSD(T)": 2}, "next_configuration_eV": 0.98, "starts_tried": 24}, {"distance_Å": 0.7, "screening": 0.0173, "electrons": "47 σ, 56 π, 27 δ, 6 φ", "spin": 4, "S²": 6.0, "highest_filled_level_eV": -2.24, "dipole_D": -0.03, "spin_in_other_methods": {"PBE0": 2, "ωB97M-V": 2, "Hartree–Fock": 6, "MP2": 2, "CCSD(T)": 2}, "next_configuration_eV": 0.05, "starts_tried": 33}, {"distance_Å": 0.8, "screening": 0.0122, "electrons": "49 σ, 57 π, 26 δ, 4 φ", "spin": 4, "S²": 6.05, "highest_filled_level_eV": -3.29, "dipole_D": 0.44, "spin_in_other_methods": {"Hartree–Fock": 6}, "next_configuration_eV": 0.23, "starts_tried": 29}, {"distance_Å": 0.9, "screening": 0.00867, "electrons": "51 σ, 57 π, 24 δ, 4 φ", "spin": 2, "S²": 2.02, "highest_filled_level_eV": -2.39, "dipole_D": 1.31, "spin_in_other_methods": {"ωB97M-V": 0}, "next_configuration_eV": 0.02, "starts_tried": 23}, {"distance_Å": 1.0, "screening": 0.00616, "electrons": "50 σ, 58 π, 24 δ, 4 φ", "spin": 2, "S²": 2.02, "highest_filled_level_eV": -2.71, "dipole_D": -1.19, "next_configuration_eV": 0.8, "starts_tried": 18}, {"distance_Å": 1.1, "screening": 0.00441, "electrons": "50 σ, 58 π, 24 δ, 4 φ", "spin": 2, "S²": 2.02, "highest_filled_level_eV": -3.0, "dipole_D": -2.29, "next_configuration_eV": 0.97, "starts_tried": 16}, {"distance_Å": 1.2, "screening": 0.0032, "electrons": "50 σ, 58 π, 24 δ, 4 φ", "spin": 2, "S²": 2.02, "highest_filled_level_eV": -3.23, "dipole_D": -2.88, "starts_tried": 16}, {"distance_Å": 1.3, "screening": 0.00236, "electrons": "50 σ, 58 π, 24 δ, 4 φ", "spin": 2, "S²": 2.01, "highest_filled_level_eV": -3.41, "dipole_D": -3.26, "starts_tried": 17}, {"distance_Å": 1.4, "screening": 0.00175, "electrons": "50 σ, 58 π, 24 δ, 4 φ", "spin": 2, "S²": 2.01, "highest_filled_level_eV": -3.52, "dipole_D": -3.54, "starts_tried": 14}, {"distance_Å": 1.5, "screening": 0.00132, "electrons": "50 σ, 58 π, 24 δ, 4 φ", "spin": 2, "S²": 2.01, "highest_filled_level_eV": -3.58, "dipole_D": -3.77, "starts_tried": 12}, {"distance_Å": 1.6, "screening": 0.000993, "electrons": "50 σ, 58 π, 24 δ, 4 φ", "spin": 2, "S²": 2.01, "highest_filled_level_eV": -3.61, "dipole_D": -3.93, "starts_tried": 10}, {"distance_Å": 1.8, "screening": 0.000563, "electrons": "50 σ, 58 π, 24 δ, 4 φ", "spin": 2, "S²": 2.01, "highest_filled_level_eV": -3.62, "dipole_D": -4.04, "starts_tried": 10}, {"distance_Å": 2.0, "screening": 0.000314, "electrons": "50 σ, 58 π, 24 δ, 4 φ", "spin": 2, "S²": 2.01, "highest_filled_level_eV": -3.63, "dipole_D": -3.86, "starts_tried": 10}, {"distance_Å": 2.2, "screening": 0.000169, "electrons": "50 σ, 58 π, 24 δ, 4 φ", "spin": 2, "S²": 2.01, "highest_filled_level_eV": -3.67, "dipole_D": -3.51, "starts_tried": 10}, {"distance_Å": 2.4, "screening": 8.53e-05, "electrons": "50 σ, 58 π, 24 δ, 4 φ", "spin": 2, "S²": 2.01, "highest_filled_level_eV": -3.72, "dipole_D": -3.08, "starts_tried": 10}, {"distance_Å": 2.6, "screening": 3.82e-05, "electrons": "50 σ, 58 π, 24 δ, 4 φ", "spin": 2, "S²": 2.01, "highest_filled_level_eV": -3.78, "dipole_D": -2.64, "starts_tried": 10}, {"distance_Å": 2.8, "screening": 1.28e-05, "electrons": "50 σ, 58 π, 24 δ, 4 φ", "spin": 2, "S²": 2.01, "highest_filled_level_eV": -3.85, "dipole_D": -2.21, "starts_tried": 10}, {"distance_Å": 3.0, "screening": 8.38e-08, "electrons": "50 σ, 58 π, 24 δ, 4 φ", "spin": 2, "S²": 2.01, "highest_filled_level_eV": -3.91, "dipole_D": -1.82, "starts_tried": 10}, {"distance_Å": 3.25, "screening": -6.22e-06, "electrons": "50 σ, 58 π, 24 δ, 4 φ", "spin": 2, "S²": 2.01, "highest_filled_level_eV": -3.99, "dipole_D": -1.39, "next_configuration_eV": 0.64, "starts_tried": 10}]}, "convergence_with_the_basis": [{"distance_Å": 0.6, "r²SCAN_eV": {"double_zeta": 2745.8, "triple_zeta": 2690.5, "quadruple_zeta": 2675.6}, "triple_over_quadruple_in_%": 0.6}, {"distance_Å": 1.1, "r²SCAN_eV": {"double_zeta": 260.3, "triple_zeta": 255.7, "quadruple_zeta": 254.7}, "triple_over_quadruple_in_%": 0.4}, {"distance_Å": 1.6, "r²SCAN_eV": {"double_zeta": 40.24, "triple_zeta": 39.56, "quadruple_zeta": 39.26}, "triple_over_quadruple_in_%": 0.8}, {"distance_Å": 2.4, "r²SCAN_eV": {"double_zeta": 2.313, "triple_zeta": 2.267, "quadruple_zeta": 2.239}, "triple_over_quadruple_in_%": 1.3}], "against_VASP": {"about": "How close VASP's PAW files can come. These are other runs than those above: r²SCAN without spin and with Fermi smearing of 0.3 eV, for the pair and its atoms, so that both codes treat spin and occupations alike. The values are free energies. VASP had its PBE-made files, a cubic box of 11 Å and the stated cutoff. Its error is against PySCF with all electrons, and includes those of its frozen cores, its overlapping spheres, its cutoff and its box, and that of PySCF's basis. The box's reached 3.5% in tests with Cs, at 3 eV. VASP's error is given as a percentage only where the all-electron repulsion is over 3 eV. A null is a run that didn't converge or finish, as VASP's may not where its spheres overlap far.", "values": [{"distance_Å": 1.1, "all_electrons_eV": 255.8, "VASP_eV": {"Xe and Pb at 400 eV": 139.5, "Xe and Pb_d at 400 eV": 290.5, "Xe_sv_GW and Pb_sv_GW at 900 eV": 273.4}, "error_in_%": {"Xe and Pb at 400 eV": -45.5, "Xe and Pb_d at 400 eV": 13.6, "Xe_sv_GW and Pb_sv_GW at 900 eV": 6.9}}, {"distance_Å": 1.2, "all_electrons_eV": 170.2, "VASP_eV": {"Xe and Pb at 400 eV": 111.4, "Xe and Pb_d at 400 eV": 203.9, "Xe_sv_GW and Pb_sv_GW at 900 eV": 181.2}, "error_in_%": {"Xe and Pb at 400 eV": -34.5, "Xe and Pb_d at 400 eV": 19.8, "Xe_sv_GW and Pb_sv_GW at 900 eV": 6.5}}, {"distance_Å": 1.3, "all_electrons_eV": 115.7, "VASP_eV": {"Xe and Pb at 400 eV": 88.08, "Xe and Pb_d at 400 eV": 141.4, "Xe_sv_GW and Pb_sv_GW at 900 eV": 122.5}, "error_in_%": {"Xe and Pb at 400 eV": -23.8, "Xe and Pb_d at 400 eV": 22.3, "Xe_sv_GW and Pb_sv_GW at 900 eV": 5.9}}, {"distance_Å": 1.4, "all_electrons_eV": 80.03, "VASP_eV": {"Xe and Pb at 400 eV": 68.88, "Xe and Pb_d at 400 eV": 97.37, "Xe_sv_GW and Pb_sv_GW at 900 eV": 84.02}, "error_in_%": {"Xe and Pb at 400 eV": -13.9, "Xe and Pb_d at 400 eV": 21.7, "Xe_sv_GW and Pb_sv_GW at 900 eV": 5.0}}, {"distance_Å": 1.5, "all_electrons_eV": 56.11, "VASP_eV": {"Xe and Pb at 400 eV": 53.21, "Xe and Pb_d at 400 eV": 66.8, "Xe_sv_GW and Pb_sv_GW at 900 eV": 58.05}, "error_in_%": {"Xe and Pb at 400 eV": -5.2, "Xe and Pb_d at 400 eV": 19.1, "Xe_sv_GW and Pb_sv_GW at 900 eV": 3.5}}, {"distance_Å": 1.6, "all_electrons_eV": 39.68, "VASP_eV": {"Xe and Pb at 400 eV": 40.51, "Xe and Pb_d at 400 eV": 45.87, "Xe_sv_GW and Pb_sv_GW at 900 eV": 40.44}, "error_in_%": {"Xe and Pb at 400 eV": 2.1, "Xe and Pb_d at 400 eV": 15.6, "Xe_sv_GW and Pb_sv_GW at 900 eV": 1.9}}, {"distance_Å": 1.8, "all_electrons_eV": 20.07, "VASP_eV": {"Xe and Pb at 400 eV": 22.32, "Xe and Pb_d at 400 eV": 21.97, "Xe_sv_GW and Pb_sv_GW at 900 eV": 20.14}, "error_in_%": {"Xe and Pb at 400 eV": 11.2, "Xe and Pb_d at 400 eV": 9.4, "Xe_sv_GW and Pb_sv_GW at 900 eV": 0.3}}, {"distance_Å": 2.0, "all_electrons_eV": 10.15, "VASP_eV": {"Xe and Pb at 400 eV": 11.53, "Xe and Pb_d at 400 eV": 10.8, "Xe_sv_GW and Pb_sv_GW at 900 eV": 10.14}, "error_in_%": {"Xe and Pb at 400 eV": 13.6, "Xe and Pb_d at 400 eV": 6.4, "Xe_sv_GW and Pb_sv_GW at 900 eV": -0.1}}, {"distance_Å": 2.2, "all_electrons_eV": 5.058, "VASP_eV": {"Xe and Pb at 400 eV": 5.702, "Xe and Pb_d at 400 eV": 5.343, "Xe_sv_GW and Pb_sv_GW at 900 eV": 5.048}, "error_in_%": {"Xe and Pb at 400 eV": 12.7, "Xe and Pb_d at 400 eV": 5.6, "Xe_sv_GW and Pb_sv_GW at 900 eV": -0.2}}, {"distance_Å": 2.4, "all_electrons_eV": 2.453, "VASP_eV": {"Xe and Pb at 400 eV": 2.721, "Xe and Pb_d at 400 eV": 2.599, "Xe_sv_GW and Pb_sv_GW at 900 eV": 2.448}}]}, "run_times": ["a free atom's levels in PySCF, in r²SCAN and then Hartree–Fock, to choose its frozen core, 2 runs (1 atoms): 4 to 9 s each on 16 vCPUs (AMD EPYC).", "all-electron runs of a free atom in PySCF: a search of its configurations in r²SCAN, and then LDA, PBE0, ωB97M-V, Hartree–Fock, MP2 and CCSD(T), 2 runs (1 atoms): 23 to 84 s each on 16 vCPUs (AMD EPYC).", "all-electron runs of the pair at each distance in PySCF: a search of its configurations in r²SCAN, and then LDA, PBE0, ωB97M-V, Hartree–Fock, MP2 and CCSD(T) (2 atoms): 8,504 s on 32 vCPUs (AMD EPYC).", "a search of the pair's configurations, in all-electron Hartree–Fock in PySCF (2 atoms): 2,890 s on 32 vCPUs (AMD EPYC).", "all-electron r²SCAN single points without spin in PySCF, of the pair and its atoms (2 atoms): 436 s on 16 vCPUs (AMD EPYC)."]}